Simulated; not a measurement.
{"defect": "F in place of N", "place": "in the electrode's outer plane at interface 1", "stack": "amorphous HfO₂ between TiN(001) electrodes", "series": ["The electrode's outermost N site at interface 1, in a stack of amorphous HfO₂ between TiN(001) electrodes, by what takes it", "F in place of N, in a stack of amorphous HfO₂ between TiN(001) electrodes, by its depth"], "model": "The clean cell has 289 atoms and an area of 116 Å², with sides of 10.8 and 10.8 Å. It repeats the electrode and the oxide with no vacuum, so it's a shorted capacitor with two interfaces, whose outer planes of metal are 18.8 Å apart. The electrode is 5 atomic planes of rock-salt TiN(001). It has r²SCAN's lattice. The oxide has its exact formula, with no further oxygen for the electrode. So thin a glass lies partly in layers along the electrodes. The learned potential PET-MAD melted the oxide and cooled it over 19 ps to its bulk's density, with springs that kept the electrode whole and the layers from mixing. r²SCAN took the lowest of 3 such stacks, tried 14 local disturbances on it (none of the last round lowered it by over 0.06 eV), and relaxed its atoms and period. It is one model, and a real interface has many structures. A barrier comes from a straight line through the oxide's inner potentials, extended towards the metal, though in a glass they can bend. ", "method": "Plane-wave PAW DFT, with waves that fade out about a cutoff of 510 eV and end at 561, a shifted 2×2×1 k-mesh and 0.2 eV of Gaussian smearing, extrapolated to none. The meta-GGA r²SCAN relaxed all the atoms. The screened hybrid HSE06, the meta-GGA LAK and the GGA PBEsol are single points on its structures. Each functional's last run had a search for lower electronic states, and a free spin unless a note says otherwise. A hybrid gives the oxide the widest gap of these, and is the least suited to the metal. The learned potential PET-MAD relaxed 11 starts at this site. r²SCAN relaxed 3 of the resulting forms. Before r²SCAN's lowest form was chosen, another learned potential relaxed 64 distortions of the best so far, which gave no new form to try. The lattice is the clean stack's. Every formation energy includes r²SCAN's step to a 4×4×1 mesh, which is +0.07 eV. The oxide's band edges are its bulk's in the same functional, lined up by the potential at its inner atoms. A glass's lie in the tails of its bands. The cell is neutral, so any charge on the defect comes from the electrodes, whose Fermi level sets it. Every value is for this cell's 8.6 × 10¹³ defects per cm², with no correction to a lone defect. Inside the oxide that density favours smaller charges, lowers a positive defect's levels and raises a negative one's. No value has vibrations or temperature.", "known_errors": "Against 10 measured barriers for electrons, in stacks with stoichiometric interfaces, HSE06 was 1.34 eV off on average (42% of their size), mostly too low. That failed our check, as it did no better between like cases than predicting no change. Against 8 measured barriers for electrons, in stacks with oxidised interfaces, HSE06 was 0.80 eV off on average (25% of their size), mostly too low. That failed our check, as it did no better between like cases than predicting no change. A defect's shift of the barrier had the measured sign in 9 of 9 cases in HSE06, as a median over sites, though 7 of those medians were under 0.1 eV. No formation energy or size of a shift was checked. Where this model's barriers differ from a real gate's, a defect inside the oxide can take another charge there, and its energy differs by about its charge times that. In r²SCAN, doubling the cell's area (at one k-point) lowered the formation energies of charged defects inside the oxide by 0.07 to 0.21 eV in HfO₂ (four cases, averaging 3.5% of their mean size) and by 0.4 to 0.5 eV in SiO₂ (three, 23%). It moved two in amorphous Al₂O₃ by −0.1 and +0.7 eV, the second of which had rebuilt the small cell's glass, and two at an interface by up to 0.06 eV. A harder search, from other random starts, agreed within 0.02 eV in 22 of 23 sampled cases, and lowered one O vacancy in a glass by 1.4 eV (23%). Both used only PET-MAD. Further starts from another learned potential lowered 5 of 50 cases by over 0.1 eV, by a median of 0.4 eV (19%) and up to 4.8, and the method says whether this case had those. No search annealed, so a lower form can still be missed, above all in a glass.", "conventions": "A formation energy exchanges atoms with F₂ molecules and N₂ molecules. Edges and peaks count from the Fermi level, and the near atoms' places from the defect, with z rising through the oxide from interface 1 to 2. The barrier runs from the Fermi level to the oxide's conduction edge. The bands' shift fades towards a far electrode because the two are shorted. The barrier's shift follows that of the bands back to the nearer interface, and a positive one raises the electrode's effective work function.", "the_site_in_the_clean_stack_in_r²SCAN": [{"atom": "N113", "bonds_angstrom": ["Ti 2.05", "Ti 2.10", "Ti 2.10", "Ti 2.13", "Ti 2.15"], "bader_charge": -1.71}], "formation_energy_eV": {"HSE06": -1.93, "LAK": -1.88, "r²SCAN": -1.89, "PBEsol": -1.82}, "electron_barrier_of_the_clean_interface_eV": {"HSE06": 1.32, "LAK": 1.04, "r²SCAN": 1.04, "PBEsol": 0.93}, "shift_of_that_barrier_eV": {"HSE06": -0.07, "LAK": -0.07, "r²SCAN": -0.06, "PBEsol": -0.06}, "agreement_of_the_functionals": {"formation_energy": "the same sign in all, with a spread of 0.11 eV, or 6% of its mean size", "shift_of_the_barrier": "the same sign in all, with a spread of 0.01 eV, or 15% of its mean size"}, "relaxed_structure": {"r²SCAN": {"bonds_angstrom": {"F290": {"Ti95": 2.23, "Ti124": 2.34, "Ti125": 2.34, "Ti117": 2.36, "Ti118": 2.37}}, "largest_move_of_a_host_atom_angstrom": {"within 5 Å": 0.25, "beyond": 0.04}, "near_atoms_angstrom": {"F290": [0.0, 0.0, 0.0], "Ti95": [0.0, 0.01, -2.23], "Ti124": [0.48, -2.29, 0.0], "Ti125": [-2.31, -0.37, -0.01], "Ti117": [2.32, 0.41, -0.02], "Ti118": [-0.44, 2.33, -0.05], "O150": [2.05, 0.41, 1.98], "O193": [-0.38, 2.1, 1.96], "N121": [-1.65, -2.41, 0.12], "N90": [0.43, -2.05, -2.06], "N112": [2.44, -1.65, 0.11], "O144": [-2.03, -0.28, 2.11], "N91": [-2.06, -0.39, -2.08], "N83": [2.08, 0.42, -2.07], "N107": [1.67, 2.46, 0.05], "N84": [-0.4, 2.09, -2.1], "N114": [-2.46, 1.71, 0.1]}}}, "other_minima_without_the_electronic_search": {"r²SCAN": [{"eV_higher": 0.72, "bonded_to": "two Ti and one Hf"}]}, "electrons": {"HSE06": {"oxide_edges_nearest_the_defect_in_the_clean_stack_eV": {"valence": -4.24, "conduction": 1.32}, "bader_charges": {"F290": -0.88, "Ti95": 1.86, "Ti124": 1.87, "Ti125": 1.85, "Ti117": 1.94, "Ti118": 1.9}, "their_changes_from_the_clean_stack": {"Ti95": -0.02, "Ti124": -0.04, "Ti125": -0.02, "Ti117": -0.03, "Ti118": -0.03}, "spin_on_the_near_atoms_muB": 0.0, "shift_of_the_oxide's_bands_eV_by_distance_from_that_interface": {"4 Å": -0.06, "7 Å": -0.05, "9 Å": -0.04, "12 Å": -0.03, "14 Å": -0.02}}, "LAK": {"oxide_edges_nearest_the_defect_in_the_clean_stack_eV": {"valence": -3.55, "conduction": 1.04}, "bader_charges": {"F290": -0.88, "Ti95": 1.87, "Ti124": 1.89, "Ti125": 1.87, "Ti117": 1.95, "Ti118": 1.91}, "their_changes_from_the_clean_stack": {"Ti95": -0.03, "Ti124": -0.04, "Ti125": -0.02, "Ti117": -0.03, "Ti118": -0.03}, "spin_on_the_near_atoms_muB": 0.0, "shift_of_the_oxide's_bands_eV_by_distance_from_that_interface": {"4 Å": -0.06, "7 Å": -0.05, "9 Å": -0.03, "12 Å": -0.03, "14 Å": -0.02}}, "r²SCAN": {"oxide_edges_nearest_the_defect_in_the_clean_stack_eV": {"valence": -3.4, "conduction": 1.04}, "bader_charges": {"F290": -0.87, "Ti95": 1.81, "Ti124": 1.83, "Ti125": 1.81, "Ti117": 1.89, "Ti118": 1.85}, "their_changes_from_the_clean_stack": {"Ti95": -0.02, "Ti124": -0.04, "Ti125": -0.02, "Ti117": -0.03, "Ti118": -0.02}, "spin_on_the_near_atoms_muB": 0.0, "shift_of_the_oxide's_bands_eV_by_distance_from_that_interface": {"4 Å": -0.06, "7 Å": -0.05, "9 Å": -0.03, "12 Å": -0.03, "14 Å": -0.02}}, "PBEsol": {"oxide_edges_nearest_the_defect_in_the_clean_stack_eV": {"valence": -2.97, "conduction": 0.93}, "bader_charges": {"F290": -0.85, "Ti95": 1.72, "Ti124": 1.74, "Ti125": 1.72, "Ti117": 1.79, "Ti118": 1.75}, "their_changes_from_the_clean_stack": {"Ti95": -0.01, "Ti124": -0.03, "Ti125": -0.02, "Ti117": -0.02, "Ti118": -0.02}, "spin_on_the_near_atoms_muB": 0.0, "shift_of_the_oxide's_bands_eV_by_distance_from_that_interface": {"4 Å": -0.05, "7 Å": -0.04, "9 Å": -0.03, "12 Å": -0.02, "14 Å": -0.02}}}, "run_times": ["search of the defect's forms with the learned potential PET-MAD (289 atoms): 151 s on 16 vCPUs (Intel Xeon).", "relaxation with r²SCAN, 4 runs (289 atoms): 139 to 975 s each on 16 vCPUs (AMD EPYC, AMD EPYC 9755, Intel Xeon 6975P-C).", "single point with r²SCAN, 4 runs (289 atoms): 343 to 915 s each on 32 vCPUs (AMD EPYC, AMD EPYC 9755).", "relaxations with a learned potential, and not DFT (289 atoms): 13 s on one shared H100.", "single point with HSE06 (289 atoms): 304 s on one H200.", "run in the DFT code that needed a larger machine (289 atoms): 1,742 s on 60 vCPUs (AMD EPYC).", "single point with HSE06 (289 atoms): 361 s on one H100.", "single point with LAK, 2 runs (289 atoms): 721 to 2,103 s each on 32 vCPUs (AMD EPYC, AMD EPYC 9755).", "single point with PBEsol, 2 runs (289 atoms): 436 to 1,342 s each on 32 vCPUs (AMD EPYC, AMD EPYC 9755)."]}